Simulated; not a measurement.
{"formula": "Rb2BiHBr6", "space_group": "Cm", "property": "band gap", "method": {"name": "HSE06, without phonons or spin–orbit coupling, but for the values that name the coupling", "program": "dft", "known_error": "In our tests on 56 compounds of Tl, Pb or Bi, HSE06 without spin–orbit coupling missed the measured gap by 0.5 eV on average, and was usually too wide."}, "notes": ["HSE06's band edges were sought on its k-mesh, at points where the ground state's bands lie at or near their edges, and where its own levels pointed to a narrower gap. So a place that symmetry doesn't fix is usually taken from those bands, and is only rough.", "The change that spin–orbit coupling makes to the gap is from HSE06 made self-consistent with it.", "In our tests on 16 gaps under 4 eV, HSE06 with the coupling was 0.2 eV narrower than measured on average, and it can be 1 eV narrower in an ionic crystal.", "Coordinates of k are in the reciprocal axes of the conventional cell."], "values": {"band_gap_eV": 3.9, "gap_type": "indirect", "valence_top_at": "near k = (1, 0.33, −0.5)", "conduction_bottom_at": "zone-boundary point k = (0.5, 0.5, 0)", "least_direct_gap_eV": 4.06, "least_direct_gap_at": "zone-boundary point k = (0.5, 0.5, 0)", "band_gap_with_spin_orbit_eV": 3.07, "least_direct_gap_with_spin_orbit_eV": 3.41}, "structure": {"cell": {"a": 10.452, "b": 11.938, "c": 7.254, "beta": 133.65}, "sites": [["Rb", "4b", 0, 0.2487, 0], ["Bi", "2a", 0.0203, 0, 0.5215], ["H", "2a", 0.7201, 0, 0.8007], ["Br", "2a", 0.1846, 0, 0.3542], ["Br", "2a", 0.3259, 0, 0.0178], ["Br", "2a", 0.66, 0, 0.9527], ["Br", "2a", 0.7805, 0, 0.6196], ["Br", "4b", 0.0004, 0.2391, 0.502]], "relaxed_in": "r²SCAN+rVV10", "starting_structure": "a calculated one from the Alexandria database"}, "ground_state": {"method": "r²SCAN+rVV10", "program": "dft", "energy_above_hull_meV_per_atom": 23, "band_gap_eV": 3.42, "band_gap_with_spin_orbit_eV": 2.62, "magnetic_order": "none"}, "run_times": {"this_property": ["HSE06 single point with band energies, 2 runs (10 atoms, 16 k-points): 18 s (bands at 4 k-points) and 20 s (bands at 3 k-points) on 16 vCPUs (Intel Xeon).", "HSE06+SOC single point with band energies (10 atoms, 16 k-points, bands at 3 k-points): 3.7 min on 16 vCPUs (Intel Xeon).", "Together these used 69 vCPU-minutes."]}}